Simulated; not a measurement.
{"formula": "Mg4InGa5", "space_group": "P4/mmm", "property": "orbital make-up of the electronic states", "method": {"name": "r²SCAN, with Löwdin's projections of the states", "program": "our DFT code", "known_error": "In our tests on 61 crystals, our DFT code and VASP agreed within 0.05 eV on a centre and 1 point on a share nine times in ten, but another choice of orbitals often changes a share by 10 to 60% of itself, and typically moves a centre by 0.1 eV, or by 0.3 for an early metal's d and 0.7 for a metal's p."}, "notes": ["Our DFT code projects the states on free atoms' orbitals, made orthogonal by Löwdin's method, and our own script averages over energy, so counts and shares are approximate.", "A shell's centre is the mean energy of the middle 80% of its filled states, over all its element's atoms, and its marks are the means around their 10% and 90% points. Its count includes its share of the bonds, so a formally empty shell has one too.", "Energies are from the Fermi level, and states are counted down to −17 eV. A shell may have gaps between its marks, so its centre is a mean and needn't be a level. Weight in a distant band can pull a mark far out, and the centre too.", "Densities of states are of both spins, and are converged to about 5%, except beside narrow peaks and in dips. Those at the Fermi level are averaged over about 0.1 eV, so beside a steep edge they take in its tail.", "The rest of the states lies in shells that aren't named, such as most elements' outer s, or in no orbital, as between the atoms. Most metals' empty p shells aren't projected on, so their neighbours' counts and shares take in part of that weight.", "These states are calculated without spin–orbit coupling, which would split In 5p."], "values": {"filled_shells": {"In 5s": {"electrons_per_atom": 1.2, "centre_eV": -4.65, "lower_mark_eV": -9.5, "upper_mark_eV": -0.7}, "In 5p": {"electrons_per_atom": 1.7, "centre_eV": -4.58, "lower_mark_eV": -9.0, "upper_mark_eV": -0.9}, "Ga 4s": {"electrons_per_atom": 1.5, "centre_eV": -5.82, "lower_mark_eV": -9.0, "upper_mark_eV": -1.5}, "Ga 4p": {"electrons_per_atom": 2.6, "centre_eV": -3.17, "lower_mark_eV": -7.4, "upper_mark_eV": -0.6}}, "states_at_the_fermi_level_per_eV_per_atom": 0.34, "mean_states_per_eV_per_atom_in_ranges_from_the_fermi_level": {"−1.5 to 0 eV": 0.35, "−0.3 to 0 eV": 0.33, "0 to 0.3 eV": 0.37, "0 to 1.5 eV": 0.37}, "shares_at_the_fermi_level_percent": {"Ga 4p": 58, "Ga 4s": 14, "In 5p": 6, "In 5s": 5, "the rest": 17}, "states_at_the_fermi_level_per_eV_per_atom_of_its_element": {"In 5s": 0.17, "In 5p": 0.19, "Ga 4s": 0.096, "Ga 4p": 0.4}}, "structure": {"cell": {"a": 3.09, "c": 20.159}, "sites": [["Mg", "2g", 0, 0, 0.2104], ["Mg", "2g", 0, 0, 0.4029], ["In", "1a", 0, 0, 0], ["Ga", "1d", 0.5, 0.5, 0.5], ["Ga", "2h", 0.5, 0.5, 0.1122], ["Ga", "2h", 0.5, 0.5, 0.3064]], "relaxed_in": "r²SCAN", "starting_structure": "a calculated one from the Alexandria database"}, "ground_state": {"method": "r²SCAN", "program": "our DFT code", "energy_above_hull_meV_per_atom": 87, "magnetic_order": "none"}, "notes_on_the_results": {"notes": ["Within 1.5 eV of the Fermi level the density of states, per eV and atom and averaged over about 0.1 eV, is highest (0.39) at +1.15 eV. Within 1.5 eV of the Fermi level it is lowest (0.32) at −0.25 eV."]}, "run_times": {"this_property": ["Our DFT code, r²SCAN single point with density of states (10 atoms, 432 k-points, 1,764-point k-mesh for the density of states): 19 s on 16 vCPUs (AMD EPYC)."]}}